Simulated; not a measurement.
{"formula": "CaLaRh", "space_group": "R-3m", "property": "Bader charges", "method": {"name": "r²SCAN+rVV10, with Bader's analysis of the density", "program": "our DFT code", "known_error": "In our tests on over 100 crystals, our DFT code's and VASP's mean charges of an element differed by 0.01 e in the median, and by about 0.3 e at most, in perchlorates, where our DFT code's match a calculation with all the electrons."}, "notes": ["A Bader charge is not an oxidation state: in a salt it's usually smaller, and in an alloy it also counts how the atoms share the space.", "Our own script averages the atoms' charges, and gives any maximum of the density on a bond between two like atoms of a non-metal or metalloid to those atoms.", "Electrons between the atoms, as in an electride, count as an atom's unless the density has a maximum there."], "caution": "The crystal's structure or ground state is in some doubt; see the notes after the results.", "structure": {"cell": {"a": 4.125, "c": 38.2}, "sites": [["Ca", "6c", 0, 0, 0.1222], ["La", "6c", 0, 0, 0.2909], ["Rh", "6c", 0, 0, 0.4109]], "relaxed_in": "r²SCAN+rVV10", "starting_structure": "a calculated one from the Alexandria database"}, "values": {"mean_charges_e": {"Ca": 1.04, "La": 0.94, "Rh": -1.98}, "mean_basin_volumes_Å3": {"Ca": 24.6, "La": 30.5, "Rh": 38.8}}, "ground_state": {"method": "r²SCAN+rVV10", "program": "our DFT code", "energy_above_hull_meV_per_atom": 100, "magnetic_order": "none"}, "notes_on_the_results": {"notes": ["The remaining notes are on the crystal's structure and ground state.", "Another structure of this formula, one built by analogy with a form of LaMgRh, in space group Pnma, lies 22 meV per atom below the crystal."]}, "run_times": {"this_property": ["Our DFT code, r²SCAN+rVV10 single point with Bader charges (6 atoms, 675 k-points): 42 s on 4 vCPUs (Intel Xeon)."]}}